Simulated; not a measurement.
{"series": "Ions by the loss of X from Zn(OSiH3)X, in the gas", "what_changes": "the ligand X", "about": "These values are gathered from the members' own records, and the series may have further members that aren't given here. A pair of members is compared in the methods that have both. The methods disagree on it if two put it in opposite orders, each by more than any stated margin, and it's otherwise too close to tell if one is within that margin. Signs are counted likewise. A percentage is null where the mean size is within the margin. Agreement between methods doesn't show that they're right.", "quantities": [{"quantity": "the threshold at 0 K of dissociative attachment, with the electron on what is lost, in eV", "methods_and_checks": ["A threshold is the least energy that an electron has to bring for the parts at rest, with no barrier or resonance calculated, and a negative one means that the step gives out energy. Single points in PySCF, in a triple-zeta basis with diffuse functions (quadruple zeta for CCSD(T)), on ωB97X-D3(BJ) structures, with a shared spin–orbit shift and, unless the value is vertical, zero-point energy. A member may never have been made. Each ion has the lowest form that any start reached. Other isomers weren't searched for, and may lie lower. Thresholds of attachment aren't checked against measurements."], "members": [{"member": "e⁻ + ZnMe(OSiH3) → Zn(OSiH3) + CH3⁻ (X = Me)", "ωB97M-V": 3.26, "PBE0-D3(BJ)": 3.26, "r²SCAN-D4": 3.21, "B2GP-PLYP-D3(BJ)": 3.26, "CCSD(T)": 3.3}, {"member": "e⁻ + ZnEt(OSiH3) → Zn(OSiH3) + C2H5⁻ (X = Et)", "ωB97M-V": 3.27, "PBE0-D3(BJ)": 3.28, "r²SCAN-D4": 3.24, "B2GP-PLYP-D3(BJ)": 3.29, "CCSD(T)": 3.36}, {"member": "e⁻ + ZnCl(OSiH3) → Zn(OSiH3) + Cl⁻ (X = Cl)", "ωB97M-V": 0.89, "PBE0-D3(BJ)": 0.88, "r²SCAN-D4": 0.85, "B2GP-PLYP-D3(BJ)": 0.88, "CCSD(T)": 1.0}], "agreement": {"margin": 0.05, "all methods": {"on_each_member's_sign": {"agree": 3, "disagree": 0}, "on_each_pair's_order": {"agree": 2, "disagree": 0, "too_close_to_tell": 1}}, "PBE0-D3(BJ) against ωB97M-V": {"on_each_member's_sign": {"agree": 3, "disagree": 0}, "on_each_pair's_order": {"agree": 2, "disagree": 0, "too_close_to_tell": 1}, "mean_difference": 0.0, "mean_absolute_difference_as_percent_of_the_mean_size": 0.3, "mean_absolute_difference_in_changes_between_members_as_percent_of_their_mean_size": 0.8}, "r²SCAN-D4 against ωB97M-V": {"on_each_member's_sign": {"agree": 3, "disagree": 0}, "on_each_pair's_order": {"agree": 2, "disagree": 0, "too_close_to_tell": 1}, "mean_difference": -0.04, "mean_absolute_difference_as_percent_of_the_mean_size": 1.6, "mean_absolute_difference_in_changes_between_members_as_percent_of_their_mean_size": 0.8}, "B2GP-PLYP-D3(BJ) against ωB97M-V": {"on_each_member's_sign": {"agree": 3, "disagree": 0}, "on_each_pair's_order": {"agree": 2, "disagree": 0, "too_close_to_tell": 1}, "mean_difference": 0.00333, "mean_absolute_difference_as_percent_of_the_mean_size": 0.4, "mean_absolute_difference_in_changes_between_members_as_percent_of_their_mean_size": 1.3}, "CCSD(T) against ωB97M-V": {"on_each_member's_sign": {"agree": 3, "disagree": 0}, "on_each_pair's_order": {"agree": 2, "disagree": 0, "too_close_to_tell": 1}, "mean_difference": 0.08, "mean_absolute_difference_as_percent_of_the_mean_size": 3.2, "mean_absolute_difference_in_changes_between_members_as_percent_of_their_mean_size": 2.9}}}, {"quantity": "the threshold at 0 K of dissociative ionisation, in eV", "methods_and_checks": ["A threshold is the least energy that an electron has to bring for the parts at rest, with no barrier or resonance calculated, and a negative one means that the step gives out energy. Single points in PySCF, in a triple-zeta basis with diffuse functions (quadruple zeta for CCSD(T)), on ωB97X-D3(BJ) structures, with a shared spin–orbit shift and, unless the value is vertical, zero-point energy. A member may never have been made. Each ion has the lowest form that any start reached. Other isomers weren't searched for, and may lie lower. The check that follows covers only the members that are marked as within it. On 16 measured thresholds of dissociative ionisation (of halomethanes, three hydrides and three carbonyls), ωB97M-V is off by a mean of 0.25 eV (2.1%), which passes the limit of 3% that was set beforehand, as do its trends."], "members": [{"member": "e⁻ + ZnMe(OSiH3) → Zn(OSiH3)⁺ + CH3 + 2 e⁻ (X = Me)", "note": "In ωB97M-V the form found of Zn(OSiH3)⁺ lies 0.60 eV above Zn and SiH3O⁺ (rearranged), so it's at best metastable, and a loose complex of those would be lower.", "ωB97M-V": 12.05, "PBE0-D3(BJ)": 11.95, "r²SCAN-D4": 11.96, "B2GP-PLYP-D3(BJ)": 11.93, "CCSD(T)": 12.05}, {"member": "e⁻ + ZnEt(OSiH3) → Zn(OSiH3)⁺ + C2H5 + 2 e⁻ (X = Et)", "note": "In ωB97M-V the form found of Zn(OSiH3)⁺ lies 0.60 eV above Zn and SiH3O⁺ (rearranged), so it's at best metastable, and a loose complex of those would be lower.", "ωB97M-V": 11.75, "PBE0-D3(BJ)": 11.66, "r²SCAN-D4": 11.67, "B2GP-PLYP-D3(BJ)": 11.67, "CCSD(T)": 11.83}, {"member": "e⁻ + ZnCl(OSiH3) → Zn(OSiH3)⁺ + Cl + 2 e⁻ (X = Cl)", "note": "In ωB97M-V the form found of Zn(OSiH3)⁺ lies 0.60 eV above Zn and SiH3O⁺ (rearranged), so it's at best metastable, and a loose complex of those would be lower.", "ωB97M-V": 13.21, "PBE0-D3(BJ)": 13.16, "r²SCAN-D4": 13.3, "B2GP-PLYP-D3(BJ)": 13.1, "CCSD(T)": 13.21}], "agreement": {"margin": 0.05, "all methods": {"on_each_member's_sign": {"agree": 3, "disagree": 0}, "on_each_pair's_order": {"agree": 3, "disagree": 0}}, "PBE0-D3(BJ) against ωB97M-V": {"on_each_member's_sign": {"agree": 3, "disagree": 0}, "on_each_pair's_order": {"agree": 3, "disagree": 0}, "mean_difference": -0.08, "mean_absolute_difference_as_percent_of_the_mean_size": 0.6, "mean_absolute_difference_in_changes_between_members_as_percent_of_their_mean_size": 3.4}, "r²SCAN-D4 against ωB97M-V": {"on_each_member's_sign": {"agree": 3, "disagree": 0}, "on_each_pair's_order": {"agree": 3, "disagree": 0}, "mean_difference": -0.0267, "mean_absolute_difference_as_percent_of_the_mean_size": 0.7, "mean_absolute_difference_in_changes_between_members_as_percent_of_their_mean_size": 12.3}, "B2GP-PLYP-D3(BJ) against ωB97M-V": {"on_each_member's_sign": {"agree": 3, "disagree": 0}, "on_each_pair's_order": {"agree": 3, "disagree": 0}, "mean_difference": -0.103, "mean_absolute_difference_as_percent_of_the_mean_size": 0.8, "mean_absolute_difference_in_changes_between_members_as_percent_of_their_mean_size": 2.7}, "CCSD(T) against ωB97M-V": {"on_each_member's_sign": {"agree": 3, "disagree": 0}, "on_each_pair's_order": {"agree": 3, "disagree": 0}, "mean_difference": 0.0267, "mean_absolute_difference_as_percent_of_the_mean_size": 0.2, "mean_absolute_difference_in_changes_between_members_as_percent_of_their_mean_size": 5.5}}}, {"quantity": "the threshold at 0 K of dissociative attachment, with the electron on what remains, in eV", "methods_and_checks": ["A threshold is the least energy that an electron has to bring for the parts at rest, with no barrier or resonance calculated, and a negative one means that the step gives out energy. Single points in PySCF, in a triple-zeta basis with diffuse functions (quadruple zeta for CCSD(T)), on ωB97X-D3(BJ) structures, with a shared spin–orbit shift and, unless the value is vertical, zero-point energy. A member may never have been made. Each ion has the lowest form that any start reached. Other isomers weren't searched for, and may lie lower. Thresholds of attachment aren't checked against measurements."], "members": [{"member": "e⁻ + ZnMe(OSiH3) → Zn(OSiH3)⁻ + CH3 (X = Me)", "ωB97M-V": 1.19, "PBE0-D3(BJ)": 1.15, "r²SCAN-D4": 1.03, "B2GP-PLYP-D3(BJ)": 1.17, "CCSD(T)": 1.25}, {"member": "e⁻ + ZnEt(OSiH3) → Zn(OSiH3)⁻ + C2H5 (X = Et)", "ωB97M-V": 0.9, "PBE0-D3(BJ)": 0.85, "r²SCAN-D4": 0.74, "B2GP-PLYP-D3(BJ)": 0.92, "CCSD(T)": 1.03}, {"member": "e⁻ + ZnCl(OSiH3) → Zn(OSiH3)⁻ + Cl (X = Cl)", "ωB97M-V": 2.36, "PBE0-D3(BJ)": 2.35, "r²SCAN-D4": 2.37, "B2GP-PLYP-D3(BJ)": 2.35, "CCSD(T)": 2.42}], "agreement": {"margin": 0.05, "all methods": {"on_each_member's_sign": {"agree": 3, "disagree": 0}, "on_each_pair's_order": {"agree": 3, "disagree": 0}}, "PBE0-D3(BJ) against ωB97M-V": {"on_each_member's_sign": {"agree": 3, "disagree": 0}, "on_each_pair's_order": {"agree": 3, "disagree": 0}, "mean_difference": -0.0333, "mean_absolute_difference_as_percent_of_the_mean_size": 2.2, "mean_absolute_difference_in_changes_between_members_as_percent_of_their_mean_size": 2.7}, "r²SCAN-D4 against ωB97M-V": {"on_each_member's_sign": {"agree": 3, "disagree": 0}, "on_each_pair's_order": {"agree": 3, "disagree": 0}, "mean_difference": -0.103, "mean_absolute_difference_as_percent_of_the_mean_size": 7.4, "mean_absolute_difference_in_changes_between_members_as_percent_of_their_mean_size": 11.6}, "B2GP-PLYP-D3(BJ) against ωB97M-V": {"on_each_member's_sign": {"agree": 3, "disagree": 0}, "on_each_pair's_order": {"agree": 3, "disagree": 0}, "mean_difference": -0.00333, "mean_absolute_difference_as_percent_of_the_mean_size": 1.1, "mean_absolute_difference_in_changes_between_members_as_percent_of_their_mean_size": 2.7}, "CCSD(T) against ωB97M-V": {"on_each_member's_sign": {"agree": 3, "disagree": 0}, "on_each_pair's_order": {"agree": 3, "disagree": 0}, "mean_difference": 0.0833, "mean_absolute_difference_as_percent_of_the_mean_size": 5.6, "mean_absolute_difference_in_changes_between_members_as_percent_of_their_mean_size": 4.8}}}]}